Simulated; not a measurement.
{"formula": "LaMgZn", "space_group": "Pmma", "property": "relaxed structure and formation energy", "method": {"name": "r²SCAN", "program": "dft", "known_error": "On alloys and other crystals with few anions or none in our tests, it missed measured formation enthalpies by 0.05 eV per atom and volumes by 1.5% on average. Its competing phases and elements may have used any of our builds. Put on one zero, their energies agreed within 0.13 meV per atom in nine of ten, but about one magnetic run in fifty ended in another state."}, "notes": ["A learned potential took the relaxation's first steps, and DFT finished it. No distortion of lower symmetry was looked for, except any that an order of spins or orbitals brings, so the crystal may be unstable against one.", "The hull is built from a list of measured and predicted phases of these elements, in the same method. Most of those were relaxed by a learned potential and then loosely by DFT, which in a few left the potential's cell as it was.", "The states at the Fermi level are averaged over about 0.1 eV.", "The formation energy is relative to double hcp La, hcp Mg and hcp Zn."], "values": {"formation_energy_eV_per_atom": -0.216, "energy_above_hull_meV_per_atom": 69, "cohesive_energy_eV_per_atom": 2.59, "band_gap_eV": 0.0, "states_at_fermi_level_per_eV_per_atom": 0.72, "unenhanced_sommerfeld_coefficient_mJ_per_K2_per_mol_of_atoms": 1.69, "density_g_per_cm3": 4.98, "volume_Å3_per_atom": 25.4, "magnetic_order": "none", "dimensions_of_bonding": 3, "is_polar": false, "nearest_neighbours_Å": {"Mg–Zn": 2.83, "La–Zn": 3.18}, "neighbours": {"La": "6 Zn (2 at 3.18 and 4 at 3.26 Å), 2 La at 3.47 Å and 6 Mg (4 at 3.52 and 2 at 3.65 Å)", "Mg": "1 Zn at 2.83 Å, 4 Mg (2 at 2.93 and 2 at 3.47 Å) and 6 La (4 at 3.52 and 2 at 3.65 Å)", "Zn": "1 Mg at 2.83 Å, 2 Zn at 2.97 Å and 6 La (2 at 3.18 and 4 at 3.26 Å)"}, "lowest_mixture_of_other_formulas": [{"formula": "LaMg2", "space_group": "Fd-3m", "share_of_atoms": 0.5, "formation_energy_eV_per_atom": -0.15, "structure_is_from": "the Materials Project"}, {"formula": "LaZn2", "space_group": "Imma", "share_of_atoms": 0.5, "formation_energy_eV_per_atom": -0.4, "structure_is_from": "the Materials Project"}], "energy_above_that_mixture_meV_per_atom": 60}, "structure": {"cell": {"a": 5.049, "b": 3.467, "c": 8.706}, "sites": [["La", "2e", 0.25, 0, 0.2168], ["Mg", "2f", 0.25, 0.5, 0.585], ["Zn", "2f", 0.25, 0.5, 0.9105]], "relaxed_in": "r²SCAN", "before_relaxation": {"source": "a calculated one from the Alexandria database", "space_group": "Pmma", "cell": {"a": 5.072, "b": 3.468, "c": 8.705}, "sites": [["La", "2e", 0.25, 0, 0.2193], ["Mg", "2f", 0.25, 0.5, 0.5846], ["Zn", "2f", 0.25, 0.5, 0.9108]]}}, "notes_on_the_results": {"notes": ["The crystal lies 69 meV per atom above another structure of this formula, one built by analogy with a form of YMgZn, in space group P-62m. That structure has a formation energy of −0.284 eV per atom and 25.3 Å³ per atom, and is listed with 9 atoms in its primitive cell. On its own mesh of k-points, that structure's gap is zero in r²SCAN.", "No lower state came from starting with parallel or opposed spins. The first, coarse run had moments, which died in the relaxation."]}, "run_times": {"relaxation_and_ground_state": ["The learned potential PET-MAD, first guess at the structure, which DFT may not use (6 atoms): 14 s on 4 vCPUs (AMD EPYC).", "r²SCAN single point, 13 runs: from 9 s (6 atoms, 210 k-points, light settings) to 38 s (6 atoms, 210 k-points, spin-polarised, light settings) on 4 vCPUs (Intel Xeon), summing to 4.8 min.", "r²SCAN relaxation, 2 runs (6 atoms, 240 k-points, spin-polarised, 5 steps): 11 to 20 s each on 16 vCPUs.", "r²SCAN single point with band energies (6 atoms, 288 k-points, bands at 275 k-points): 15 s on 16 vCPUs (Intel Xeon).", "Together these used 32 vCPU-minutes."]}}